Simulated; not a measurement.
{"formula": "CsRhTe2", "space_group": "R-3m", "property": "refractive index and optical absorption", "method": {"name": "r²SCAN with spin–orbit coupling, by independent particles, with the shift that would give HSE06's gap without the coupling, and without excitons, local fields or phonons", "program": "dft", "known_error": "In our tests it missed 15 measured gaps of compounds of Tl, Pb or Bi by 0.4 eV on average, mostly too low, and eight refractive indices were 4% too high."}, "notes": ["Each transition is smeared by 0.1 eV, which limits how well an onset is placed.", "The onsets share the error of HSE06's gap. In our tests on 13 compounds of Ru, Rh or Os without moments, to which it gave under 2.3 eV, HSE06's gap was always wider than the measured one, by 0.35 eV on average.", "The remaining notes are on the crystal's structure and ground state.", "Without spin–orbit coupling, a narrow gap in r²SCAN+rVV10 of a compound of Sb, Te, Hg or Tl can be too wide as well as too narrow.", "With spin–orbit coupling a gap in r²SCAN+rVV10 is usually too narrow, so it needn't be nearer the real one than the gap without."], "structure": {"cell": {"a": 4.137, "c": 24.6}, "sites": [["Cs", "3a", 0, 0, 0], ["Rh", "3b", 0, 0, 0.5], ["Te", "6c", 0, 0, 0.2182]], "relaxed_in": "r²SCAN+rVV10", "starting_structure": "a calculated one from the Alexandria database"}, "values": {"refractive_index_at_long_wavelengths": 3.56, "electronic_permittivity": 12.7, "refractive_index_at_589_nm": 3.87, "refractive_index_at_589_nm_by_polarisation": {"across c": 4.11, "along c": 3.51}, "birefringence_at_long_wavelengths": 0.806, "birefringence_at_589_nm": 0.6, "abbe_number": null, "onset_of_direct_absorption_at_1_per_μm_eV": 1.12, "onset_above_band_gap_eV": 0.2, "onset_of_direct_absorption_at_10_per_μm_eV": 1.52, "direct_absorption_at_589_nm_per_μm": 46, "efficiency_of_an_ideal_solar_cell_0.5_μm_thick_by_direct_absorption_percent": 25.4}, "ground_state": {"method": "r²SCAN+rVV10", "program": "dft", "energy_above_hull_meV_per_atom": 39, "magnetic_order": "none"}, "notes_on_the_results": {"notes": ["Every transition is moved up by 0.32 eV, which without the coupling would make the least direct gap 1.21 eV, as in HSE06. The coupling narrows r²SCAN's least direct gap by 0.08 eV, to 0.80 eV, which the shift makes 1.12 eV. It narrows r²SCAN's band gap by 0.24 eV, and the same change turns the 1.16 eV in HSE06 into 0.93 eV.", "Up to 8 eV, the mean ε₂, smoothed by 0.1 eV, has peaks of 17 at 2.1 eV, 6.1 at 4.8 eV and 9.7 at 5.8 eV.", "Light of 589 nm lies above the direct gap, so the index there is the real part of a complex one, which we haven't tested and which can change fast with the wavelength. The mean index doesn't rise from 656 nm to 486, where it is 4.35 and 2.73, so it has no Abbe number.", "Sunlight (AM1.5G) offers 51.8 mA/cm² above the band gap of 0.93 eV, of which a film 500 nm thick on a mirror, with no reflection at its front, absorbs 43.4 by direct transitions. With only the radiative loss of a perfect absorber with that gap, a film's efficiency would be 25.4%.", "Without the coupling, by the same functional and shift, absorption would reach 1 per μm at 1.21 eV, which is 0.05 eV above its band gap of 1.16 eV; at 589 nm the absorption would be 49 per μm and the index 3.82; a film's efficiency would be 31.5%."]}, "run_times": {"this_property": ["r²SCAN single point, 2 runs (4 atoms): 10 s (100 k-points) and 14 s (392 k-points) on 4 vCPUs (Intel Xeon).", "r²SCAN single point with band energies, 4 runs (4 atoms, 100 k-points): from 4 s (bands at 52 k-points) to 10 s (bands at 22 k-points) on 4 vCPUs (Intel Xeon), summing to 23 s.", "HSE06 single point with band energies (4 atoms, 196 k-points, bands at 5 k-points): 24 s on 16 vCPUs (Intel Xeon).", "r²SCAN+SOC single point with band energies (4 atoms, 100 k-points, with a search for the band edges over many further k-points): 8 s on 16 vCPUs (Intel Xeon).", "r²SCAN+SOC single point with independent-particle optics (4 atoms, 392 k-points, 25,088-point k-mesh for the optics, 112 bands): 13 min on 16 vCPUs (Intel Xeon).", "r²SCAN single point with independent-particle optics (4 atoms, 392 k-points, 25,088-point k-mesh for the optics, 56 bands): 61 s on 16 vCPUs (Intel Xeon).", "r²SCAN single point with independent-particle optics (4 atoms, 196 k-points, 56 bands, k·p interpolation between the k-points): 35 s on 4 vCPUs (Intel Xeon).", "Together these used 3.9 vCPU-hours."]}}